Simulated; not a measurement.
{"formula": "Sc8OS3", "space_group": "R-3m", "property": "relaxed structure and formation energy", "method": {"name": "r²SCAN", "program": "dft", "known_error": "On compounds other than oxides and halides in our tests, it missed measured formation enthalpies by 0.06 eV per atom and volumes by 1.6% on average. Its competing phases and elements may have used any of our builds. Put on one zero, their energies agreed within 0.13 meV per atom in nine of ten, but about one magnetic run in fifty ended in another state."}, "notes": ["A learned potential took the relaxation's first steps, and DFT finished it. No distortion of lower symmetry was looked for, except any that an order of spins or orbitals brings, so the crystal may be unstable against one.", "The hull is built from a list of measured and predicted phases of these elements, in the same method. Most of those were relaxed by a learned potential and then loosely by DFT, which in a few left the potential's cell as it was.", "In our tests the cohesive energies of 22 transition metals missed by 0.4 eV per atom on average, and a compound carries its elements' errors in proportion.", "The states at the Fermi level are averaged over about 0.1 eV.", "A label such as Sc1 counts that element's sites, in the structure's order.", "The formation energy is relative to hcp Sc (ferromagnetic in r²SCAN, unlike the real metal; the moments lower that metal by about 40 meV per Sc atom), O₂ molecules and orthorhombic S₈.", "Our list of phases has no other structure of this formula, so none was compared."], "caution": "Some of these results are doubtful; see the notes after them.", "structure": {"cell": {"a": 6.979, "c": 16.581}, "sites": [["Sc", "6c", 0, 0, 0.2453], ["Sc", "18h", 0.1514, 0.8486, 0.0837], ["O", "3a", 0, 0, 0], ["S", "9e", 0.5, 0, 0]], "relaxed_in": "r²SCAN", "before_relaxation": {"source": "a calculated one from the Alexandria database", "space_group": "R-3m", "cell": {"a": 7.015, "c": 16.565}, "sites": [["Sc", "6c", 0, 0, 0.2457], ["Sc", "18h", 0.1512, 0.8488, 0.0837], ["O", "3a", 0, 0, 0], ["S", "9e", 0.5, 0, 0]]}}, "values": {"formation_energy_eV_per_atom": -1.503, "energy_above_hull_meV_per_atom": 95, "cohesive_energy_eV_per_atom": 5.16, "band_gap_eV": 0.0, "states_at_fermi_level_per_eV_per_atom": 0.65, "unenhanced_sommerfeld_coefficient_mJ_per_K2_per_mol_of_atoms": 1.53, "density_g_per_cm3": 3.36, "volume_Å3_per_atom": 19.43, "magnetic_order": "ferromagnetic", "kind_of_order_is_decided_in_this_method": false, "net_moment_μB_per_formula_unit": 0.85, "dimensions_of_bonding": 3, "is_polar": false, "nearest_neighbours_Å": {"Sc–O": 2.3, "Sc–S": 2.49}, "neighbours": {"Sc1": "3 S at 2.49 Å and 12 Sc (3 at 3.24, 6 at 3.50 and 3 at 3.60 Å)", "Sc2": "1 O at 2.30 Å, 2 S at 2.53 Å and 10 Sc at 3.17 to 3.60 Å", "O": "6 Sc at 2.30 Å [OSc₆ octahedron]", "S": "6 Sc (2 at 2.49 and 4 at 2.53 Å) [SSc₆ octahedron, angles 82 to 98°]"}, "lowest_mixture_of_other_formulas": [{"formula": "ScS", "space_group": "P6_3/mmc", "share_of_atoms": 0.5, "formation_energy_eV_per_atom": -2.123, "structure_is_by_analogy": true}, {"formula": "Sc", "share_of_atoms": 0.361}, {"formula": "Sc2O3", "space_group": "Ia-3", "share_of_atoms": 0.139, "formation_energy_eV_per_atom": -3.857, "structure_is_from": "the Materials Project"}], "energy_above_that_mixture_meV_per_atom": 95}, "notes_on_the_results": {"notes": ["Through its 3 S, Sc1 shares edges with 3 Sc, and corners with 9 Sc (Sc–S–Sc 88 to 180°). Through its 1 O and 2 S, Sc2 shares edges with 3 Sc, and corners with 9 Sc (Sc–O/S–Sc 87 to 180°).", "The magnetic order is undecided, since a rougher run with opposed spins, which are slight within the atomic spheres, ended near or below parallel spins and wasn't followed up. DFT often gives a metal weak moments that the real one lacks, so this one's may not be real."]}, "run_times": {"relaxation_and_ground_state": ["The learned potential PET-MAD, first guess at the structure, which DFT may not use (12 atoms): 13 s on 4 vCPUs (AMD EPYC).", "r²SCAN single point, 9 runs (12 atoms): from 8 s (5×5×5 k-mesh, light settings) to 58 s (5×5×5 k-mesh, spin-polarised, light settings) on 4 vCPUs (AMD EPYC), summing to 3.4 min.", "r²SCAN single point, 4 runs (spin-polarised): from 8 s (24 atoms, 98 k-points, light settings) to 45 s (12 atoms, 432 k-points) on 16 vCPUs (AMD EPYC), summing to 82 s.", "r²SCAN relaxation, 2 runs (12 atoms, 5 steps): 15 s (432 k-points) and 18 s (243 k-points, spin-polarised) on 16 vCPUs (AMD EPYC).", "r²SCAN single point with band energies (12 atoms, 432 k-points, bands at 111 k-points, spin-polarised): 58 s on 16 vCPUs (AMD EPYC).", "Together these used 61 vCPU-minutes."]}}